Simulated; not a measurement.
{"formula": "NdPS", "space_group": "Pnma", "property": "point defect", "of": {"defect": "Br on S's site", "site": ["S", "4c", 0.4844, 0.25, 0.6894]}, "method": {"name": "r²SCAN supercell at one k-point, searched from several starting structures in PBEsol, corrected for its size, and set against HSE06's band edges", "program": "VASP 6.6.1, with our DFT code for the band edges and the permittivity, and pydefect 0.10.1 for the correction"}, "notes": ["Charges from +1 to −1 were calculated, in a supercell of 96 atoms whose images lie 11.2 Å apart. There, at one mean-value k-point, away from Γ, VASP relaxed eleven defect structures with PBEsol, and then, with r²SCAN, the best at each charge that the defect held. A relaxation stops, often at its first step in the second functional, once it is predicted to gain under 4 meV more in the first or 8 meV in the second, and that gain is counted. One that runs out of steps may have up to 50 meV left. The size correction (after Kumagai and Oba) uses a static permittivity of 15.6 to 17.6 by axis. Of two sites it is on the one that is lowest at a charge of +1, by 0.15 eV in PBEsol. Its other charges were started only there, and on another site its levels may differ.", "The competing phases have Nd only as trivalent, so a real phase with another valence could raise the defect's least cost.", "Only the nearest neighbours are listed, so longer bonds may be left out.", "The remaining notes are on the crystal's structure and ground state.", "Nd is calculated as trivalent, with its 4f electrons held in the core, so their moment and levels are left out. Its PAW file is pslibrary's, regenerated with an added f projector that was set by agreement with VASP."], "caution": "Some of these results are doubtful; see the notes after them.", "structure": {"cell": {"a": 5.586, "b": 5.517, "c": 17.196}, "sites": [["Nd", "4c", 0.0164, 0.25, 0.148], ["Nd", "4c", 0.483, 0.25, 0.8626], ["P", "8d", 0.1949, 0.5451, 0.9972], ["S", "4c", 0.0124, 0.25, 0.3175], ["S", "4c", 0.4844, 0.25, 0.6894]], "relaxed_in": "r²SCAN", "starting_structure": "a calculated one from the Materials Project"}, "values": {"host_band_gap_eV": 0.76, "stable_charges": [1, 0], "transition_levels": [{"charges": "+1/0", "above_valence_band_eV": 0.75, "below_conduction_band_eV": 0.02, "kind": "shallow donor"}], "formation_energy_with_fermi_level_at_valence_band_top_eV": {"+1": -0.56, "0": 0.18}, "formation_energy_with_fermi_level_in_mid_gap_eV": -0.18, "growth_for_these_energies": {"favours_the_defect": "most", "chemical_potentials_from_elements_at_0_K_eV": {"Br": -1.74, "S": -1.84}, "in_equilibrium_with": ["solid NdP₅ from the Materials Project", "solid NdBr₃ from the Materials Project", "solid NdP from the Materials Project"]}}, "ground_state": {"method": "r²SCAN", "program": "our DFT code", "energy_above_hull_meV_per_atom": 0, "magnetic_order_without_4f_moments": "none"}, "notes_on_the_results": {"notes": ["Aligned by the mean electrostatic potential, HSE06's valence-band top lies 0.26 eV below r²SCAN's, and its conduction-band bottom level with r²SCAN's, whose gap is 0.50 eV with the supercell's settings. The 4f electrons of Nd are held in the core, so any band edge, level or trapping that they would bring is left out. Unless it is said below, a deep level stays put while those edges move, so its depth changes by that edge's shift.", "The level (+1/0) is shallow: no deeper state of its electron was found by a search that began in PBEsol, and a hydrogen-like model with a calculated band mass of 0.32 free-electron masses binds it by roughly 0.016 eV.", "At a charge of +1, it has 5 Nd at 2.97 to 3.13 Å and 4 S at 3.43 to 3.46 Å, where S had 5 Nd at 2.85 to 2.98 Å and 4 S at 3.49 to 3.53 Å.", "At a charge of −1 the extra electrons spread widely from each of the search's usual starting structures that settled in PBEsol, whose conduction band lies too low. So four distorted starting structures were relaxed again at a k-point where that band lies 0.51 eV higher. None gave a settled structure with those electrons localised in the gap. A DX centre isn't ruled out.", "Br₂ is taken as no richer than at 1000 K and 1 bar, and all else is at 0 K. With the Fermi level less than 0.56 eV above the valence-band top its energy is below zero, so it would form until it had pushed the Fermi level back.", "The remaining notes are on the crystal's structure and ground state.", "Learned potentials relaxed some other structures of this formula and put them higher, and DFT didn't calculate them, so one may still be lower.", "In r²SCAN, a gap as narrow as this crystal's is often half the real one, or less."], "on_the_method": {"known_error": "Twenty donors' levels were 0.15 eV from measured ones on average, but the seven deeper than 0.1 eV were 0.4 off and the worst 1.4; formation energies were 0.5 eV off for Schottky and Frenkel pairs, nearly all in halides, and a like calculation of neutral oxygen vacancies was 0.8 eV off."}}, "run_times": {"this_property": ["Our DFT code, r²SCAN single point (24 atoms, 18 k-points): 12 s on 4 vCPUs (AMD EPYC).", "Our DFT code, HSE06 single point with band energies (24 atoms, 36 k-points, bands at 5 k-points): 7.1 min on 32 vCPUs (AMD EPYC).", "Our DFT code, r²SCAN single point with band energies (24 atoms, 36 k-points, bands at 4 k-points): 25 s on 4 vCPUs (AMD EPYC).", "Our DFT code, r²SCAN DFPT Γ-point phonons, permittivity and Born charges with their ground state (24 atoms, 50 k-points, 6×6×6 k-mesh for the field's response in a reduced basis): 22 min on 16 vCPUs (AMD EPYC).", "pydefect, finite-size charge corrections, 18 runs: 2 to 4 s each on 4 vCPUs (AMD EPYC), summing to 45 s.", "Its runs, timed or not, include those on the perfect crystal, and any on an element, but not those behind its hull of competing phases."]}}